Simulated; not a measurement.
{"material": "amorphous SiO₂/largely crystalline HfO₂ with an oxide layer of 75% Mo and 25% Te", "family": "dipole layers between amorphous silica and largely crystalline hafnia", "design": {"dopant": "Te", "codopant": "Mo", "share": 75}, "added_cations_1e14_per_cm2": {"Mo": 5.44, "Te": 1.81}, "method": "Learned potentials made this structure. NEP89 quenched the two films, and PET-MAD relaxed them, and then, with every mass set to 25 u, melted the middle of the stack at 5000 K, held it at 3200 K for 4.5 ps, cooled it to 1400 K in 9 ps and then to 100 K, and relaxed it. r²SCAN at 500 eV (PAW, Γ point, dipole correction) then relaxed it for up to 12 steps, towards 0.12 eV/Å. Atoms tagged 0 stayed where the potentials put them, and those tagged 2 moved as one body. The undoped stacks' and crystalline oxides' values were calculated beforehand in the DFT code, with the same PAW files. A threshold shift is the vacuum step of a blank, which is the same stack with a layer of HfO₂, less this stack's.", "check_against_measurements": "This method missed its check: for six elements, differences between mean shifts were 0.32 V off, where 0.25 was allowed and predicting no change gives 0.44. That supports a large change's direction, and not its size. The other quantities are unchecked. No measured shift was compared for Mo. No measured shift was compared for Te.", "limits": "There is no silicon channel, gate metal or fixed charge, and the layer was put at the interface by hand. The potentials have no explicit long-range electrostatics. PET-MAD's energies favour large dipoles more than r²SCAN's do, so it probably exaggerates differences between layers. The slab's free faces can set its gap. The melt's height is fixed by an assumed volume for each oxide, which the added thickness mostly repeats.", "note": "This is one small glass. Its step scatters from glass to glass by 0.6 to 1.2 V, depending on the layer, so only the mean of many is a prediction. A state's shares are as the DFT code divides it among the atoms, and another division would give other shares.", "zero_of_the_shifts": "The blank only adds HfO₂ to HfO₂, which should shift nothing, yet its vacuum step lies 0.26 ± 0.05 V from that of the stack with no layer, for an unknown cause. So the zero of these shifts is unsure by about that much, and those from the blank were mostly more negative than the measured ones.", "threshold_shift_of_all_cells_V": {"mean": -0.479, "standard_error": 0.072, "cells": 123, "mean_from_the_stack_with_no_layer": -0.195}, "r2SCAN": {"vacuum_step_hafnia_less_silica_eV": 0.686, "slab_gap_eV": 2.189, "highest_filled_state_shares": {"O": 0.95, "Si": 0.0, "Hf": 0.04, "Mo": 0.0, "Te": 0.0}, "lowest_empty_state_shares": {"O": 0.36, "Si": 0.01, "Hf": 0.03, "Mo": 0.61, "Te": 0.0}, "threshold_shift_V": -2.236, "largest_force_left_eV_per_angstrom": 0.103, "dopants": {"Mo": {"effective_coordination_number": 3.93, "oxygen_bond_angstrom": 1.773, "share_of_its_oxygens_on_Si": 0.12, "share_of_its_oxygens_on_Hf": 0.68}, "Te": {"effective_coordination_number": 3.06, "oxygen_bond_angstrom": 1.918, "share_of_its_oxygens_on_Si": 0.29, "share_of_its_oxygens_on_Hf": 0.57}}, "Si_O_Si_bridges": 42, "oxygens_on_one_Si": 11, "O_O_bonds": 0}, "structure_from_the_learned_potentials": {"cell_angstrom": [10.5, 10.5, 31.0], "elements": "O O Si O O O O O O O Si O O O Si Si O O Si Si O O Si Si O O Si O Si Si O Si Si Si Si Si O Si Si O Si O Si O O O O O Si O O O O O O Si O O O O O O O Si O O Si O O O O O Hf O O Hf O O O O O Hf Hf Hf O Hf O O O O Hf O O O Hf O O Hf Hf O O O O O O O Hf O O O Hf Hf Hf O O O O O O O O Hf O O O Hf Hf Hf O Hf O Hf O O Hf O O O O Hf Hf Hf O O Mo O Mo O O O Mo Te O O O O O O Te O O O Mo O O O O O O O Mo Mo O O", "tags": "010111010010110100001001011111000111000000000101000011110111110111111000211212212211112222212211112211211212211121122121221121121222211211221221111111111111111111111111111111", "positions_angstrom": [[8.918, 8.432, 8.533], [3.143, 0.02, 12.439], [9.775, 1.052, 7.299], [7.84, 10.083, 10.244], [8.774, 1.016, 14.1], [5.454, 0.191, 11.154], [4.837, 8.443, 8.131], [1.592, 7.08, 11.037], [6.283, 1.078, 8.747], [0.777, 1.049, 6.712], [8.114, 7.365, 12.919], [5.702, 6.305, 5.703], [0.755, 0.636, 11.434], [4.914, 6.689, 10.138], [7.134, 6.383, 6.575], [1.546, 0.095, 12.78], [3.78, 4.45, 5.448], [2.109, 9.531, 5.587], [1.842, 8.138, 6.428], [5.511, 2.351, 8.101], [9.596, 7.189, 12.206], [2.535, 3.349, 7.401], [4.111, 5.93, 6.098], [9.391, 4.185, 10.519], [6.579, 3.515, 7.878], [1.012, 9.023, 12.838], [0.487, 1.581, 10.206], [4.32, 5.786, 12.62], [0.416, 8.007, 11.721], [9.17, 9.502, 9.676], [4.159, 5.885, 7.722], [8.142, 3.76, 7.6], [2.794, 3.078, 8.97], [4.451, 2.444, 17.529], [3.005, 5.151, 13.384], [1.524, 5.432, 10.813], [8.94, 2.442, 7.0], [2.239, 0.499, 6.285], [9.228, 8.556, 6.942], [8.087, 7.658, 6.173], [5.133, 6.892, 8.566], [8.111, 5.044, 6.575], [3.501, 2.99, 6.137], [4.367, 2.756, 9.17], [4.866, 2.257, 6.627], [10.229, 2.835, 10.77], [2.849, 6.98, 5.78], [8.434, 4.409, 11.8], [3.508, 9.333, 8.46], [3.264, 0.193, 7.566], [6.653, 6.576, 8.117], [2.259, 8.384, 7.997], [10.377, 8.992, 10.508], [1.832, 4.89, 12.297], [4.875, 2.933, 19.023], [4.16, 9.762, 11.464], [0.204, 7.961, 6.485], [2.374, 4.474, 9.782], [9.308, 2.714, 21.078], [6.813, 6.899, 12.016], [4.609, 8.341, 12.08], [1.323, 0.999, 16.97], [8.663, 4.085, 9.111], [6.68, 0.741, 10.301], [3.407, 9.62, 10.023], [10.477, 5.344, 10.368], [5.2, 6.848, 11.736], [1.86, 1.869, 9.451], [2.636, 6.385, 14.447], [9.102, 10.183, 6.69], [2.8, 1.732, 5.354], [9.939, 0.973, 8.919], [10.373, 8.041, 25.219], [1.272, 2.875, 20.297], [8.97, 8.197, 20.766], [6.873, 2.793, 25.221], [8.637, 10.367, 21.98], [1.626, 4.087, 25.593], [3.373, 1.318, 23.832], [6.308, 2.492, 21.017], [10.372, 9.293, 23.635], [3.373, 2.792, 25.219], [7.461, 9.766, 17.844], [7.061, 9.231, 21.551], [5.691, 2.88, 16.507], [7.342, 7.147, 16.163], [8.623, 1.648, 25.646], [3.373, 6.569, 23.834], [6.874, 6.568, 23.833], [8.622, 9.336, 25.593], [8.624, 5.456, 24.121], [9.436, 10.105, 17.794], [10.374, 6.571, 23.83], [1.622, 1.646, 25.644], [2.159, 2.364, 15.393], [3.555, 9.039, 15.43], [5.508, 0.01, 21.78], [0.025, 9.315, 21.481], [3.373, 8.042, 25.22], [5.123, 1.646, 25.645], [4.762, 0.821, 17.728], [3.688, 6.77, 17.145], [10.373, 1.319, 23.833], [7.895, 7.562, 18.244], [8.37, 8.924, 15.784], [5.124, 6.896, 25.645], [3.058, 6.753, 21.563], [6.872, 9.292, 23.637], [10.372, 4.043, 23.639], [4.028, 5.794, 19.824], [8.275, 6.445, 20.006], [5.149, 4.191, 20.71], [6.874, 8.041, 25.22], [6.506, 7.28, 20.778], [1.437, 7.977, 21.529], [5.119, 4.087, 25.594], [8.62, 4.088, 25.595], [1.668, 5.307, 21.904], [6.873, 1.319, 23.834], [3.916, 8.276, 20.462], [8.626, 6.896, 25.646], [5.123, 0.206, 24.12], [8.903, 5.546, 21.81], [1.557, 0.433, 22.039], [3.373, 4.042, 23.635], [7.882, 2.838, 19.825], [5.009, 10.459, 15.833], [1.622, 0.206, 24.118], [8.356, 3.25, 17.799], [5.123, 5.456, 24.121], [5.122, 9.336, 25.594], [8.622, 0.207, 24.12], [6.873, 4.041, 23.637], [6.948, 4.759, 19.883], [5.357, 0.938, 19.965], [1.621, 9.337, 25.591], [5.474, 6.938, 15.006], [0.597, 0.04, 19.87], [3.373, 9.291, 23.636], [10.373, 2.792, 25.221], [10.407, 4.31, 21.437], [1.622, 5.457, 24.121], [1.622, 6.896, 25.646], [8.92, 5.61, 16.637], [2.325, 1.588, 20.851], [7.272, 1.048, 19.089], [7.202, 3.881, 16.537], [1.487, 8.799, 17.744], [5.968, 8.703, 16.816], [6.189, 9.458, 19.535], [7.787, 10.22, 14.528], [5.127, 7.462, 19.303], [7.05, 0.491, 16.258], [5.72, 4.18, 11.07], [9.852, 5.024, 19.398], [4.816, 5.569, 22.086], [1.313, 1.069, 14.01], [6.047, 10.45, 14.047], [6.826, 3.406, 12.232], [7.792, 3.779, 14.961], [3.033, 3.815, 14.254], [8.039, 6.665, 14.343], [10.356, 4.923, 17.459], [1.022, 6.115, 17.398], [3.786, 1.315, 15.259], [0.488, 3.606, 16.476], [3.067, 3.049, 17.109], [6.417, 5.431, 16.95], [3.726, 2.527, 21.376], [3.202, 0.617, 19.666], [3.832, 7.283, 15.534], [0.694, 10.26, 18.042], [8.06, 9.0, 13.114], [7.421, 1.956, 11.042]]}, "structure_after_r2SCAN": {"cell_angstrom": [10.5, 10.5, 31.0], "elements": "O O Si O O O O O O O Si O O O Si Si O O Si Si O O Si Si O O Si O Si Si O Si Si Si Si Si O Si Si O Si O Si O O O O O Si O O O O O O Si O O O O O O O Si O O Si O O O O O Hf O O Hf O O O O O Hf Hf Hf O Hf O O O O Hf O O O Hf O O Hf Hf O O O O O O O Hf O O O Hf Hf Hf O O O O O O O O Hf O O O Hf Hf Hf O Hf O Hf O O Hf O O O O Hf Hf Hf O O Mo O Mo O O O Mo Te O O O O O O Te O O O Mo O O O O O O O Mo Mo O O", "tags": "010111010010110100001001011111000111000000000101000011110111110111111000211212212211112222212211112211211212211121122121221121121222211211221221111111111111111111111111111111", "positions_angstrom": [[8.918, 8.432, 8.533], [3.184, 0.012, 12.428], [9.775, 1.052, 7.299], [7.836, 10.082, 10.215], [8.975, 1.024, 13.866], [5.466, 0.217, 11.142], [4.837, 8.443, 8.131], [1.626, 7.116, 10.939], [6.283, 1.078, 8.747], [0.777, 1.049, 6.712], [8.199, 7.389, 12.827], [5.702, 6.305, 5.703], [0.806, 0.669, 11.457], [4.928, 6.693, 10.13], [7.134, 6.383, 6.575], [1.598, 0.098, 12.791], [3.78, 4.45, 5.448], [2.109, 9.531, 5.587], [1.842, 8.138, 6.428], [5.511, 2.351, 8.101], [9.663, 7.18, 12.088], [2.535, 3.349, 7.401], [4.111, 5.93, 6.098], [9.413, 4.189, 10.51], [6.579, 3.515, 7.878], [1.05, 9.028, 12.802], [0.5, 1.58, 10.217], [4.432, 5.79, 12.592], [0.468, 8.04, 11.657], [9.178, 9.518, 9.664], [4.159, 5.885, 7.722], [8.142, 3.76, 7.6], [2.794, 3.078, 8.97], [4.767, 2.53, 17.439], [3.105, 5.206, 13.368], [1.565, 5.462, 10.794], [8.94, 2.442, 7.0], [2.239, 0.499, 6.285], [9.228, 8.556, 6.942], [8.087, 7.658, 6.173], [5.133, 6.892, 8.566], [8.111, 5.044, 6.575], [3.501, 2.99, 6.137], [4.367, 2.756, 9.17], [4.866, 2.257, 6.627], [10.228, 2.829, 10.757], [2.849, 6.98, 5.78], [8.454, 4.409, 11.786], [3.508, 9.333, 8.46], [3.264, 0.193, 7.566], [6.653, 6.576, 8.117], [2.259, 8.384, 7.997], [10.424, 9.057, 10.464], [1.907, 4.99, 12.29], [5.195, 3.021, 18.924], [4.196, 9.765, 11.452], [0.204, 7.961, 6.485], [2.396, 4.472, 9.775], [9.666, 2.805, 20.948], [6.886, 6.916, 11.944], [4.67, 8.355, 12.063], [1.7, 0.998, 16.916], [8.663, 4.085, 9.111], [6.695, 0.751, 10.297], [3.423, 9.62, 10.02], [10.52, 5.322, 10.351], [5.271, 6.87, 11.713], [1.852, 1.87, 9.427], [2.779, 6.428, 14.44], [9.102, 10.183, 6.69], [2.8, 1.732, 5.354], [9.939, 0.973, 8.919], [10.762, 8.126, 25.104], [1.64, 2.956, 20.182], [9.346, 8.26, 20.641], [7.261, 2.878, 25.106], [9.014, 10.435, 21.862], [2.014, 4.172, 25.478], [3.761, 1.403, 23.716], [6.675, 2.568, 20.883], [10.76, 9.378, 23.52], [3.762, 2.877, 25.104], [7.772, 9.857, 17.716], [7.444, 9.306, 21.446], [5.988, 2.967, 16.395], [7.558, 7.225, 16.08], [9.012, 1.732, 25.53], [3.761, 6.654, 23.718], [7.263, 6.653, 23.718], [9.01, 9.421, 25.478], [9.012, 5.541, 24.005], [9.751, 10.159, 17.617], [10.762, 6.656, 23.714], [2.01, 1.73, 25.528], [2.393, 2.371, 15.348], [3.76, 9.099, 15.413], [5.894, 0.09, 21.663], [0.391, 9.374, 21.382], [3.762, 8.127, 25.105], [5.511, 1.731, 25.53], [5.095, 0.911, 17.606], [3.934, 6.832, 17.122], [10.761, 1.404, 23.718], [8.213, 7.641, 18.106], [8.644, 8.97, 15.606], [5.512, 6.981, 25.53], [3.43, 6.837, 21.487], [7.261, 9.376, 23.522], [10.761, 4.128, 23.524], [4.385, 5.884, 19.732], [8.644, 6.518, 19.884], [5.52, 4.269, 20.617], [7.263, 8.126, 25.105], [6.878, 7.353, 20.658], [1.81, 8.055, 21.438], [5.507, 4.172, 25.479], [9.008, 4.173, 25.48], [2.047, 5.388, 21.785], [7.262, 1.404, 23.718], [4.309, 8.368, 20.407], [9.014, 6.98, 25.53], [5.511, 0.291, 24.005], [9.304, 5.635, 21.669], [1.905, 0.529, 21.912], [3.761, 4.127, 23.52], [8.242, 2.922, 19.694], [5.243, 10.511, 15.728], [2.01, 0.291, 24.003], [8.656, 3.316, 17.652], [5.511, 5.541, 24.006], [5.511, 9.421, 25.478], [9.01, 0.292, 24.005], [7.261, 4.126, 23.522], [7.307, 4.837, 19.762], [5.716, 1.01, 19.866], [2.01, 9.422, 25.476], [5.628, 7.002, 14.93], [0.943, 0.036, 19.733], [3.762, 9.376, 23.521], [10.762, 2.877, 25.106], [10.789, 4.37, 21.344], [2.011, 5.542, 24.006], [2.01, 6.981, 25.53], [9.17, 5.624, 16.481], [2.701, 1.67, 20.735], [7.62, 1.132, 18.956], [7.508, 3.961, 16.389], [1.753, 8.765, 17.619], [6.265, 8.79, 16.704], [6.546, 9.537, 19.417], [7.995, 10.256, 14.396], [5.481, 7.528, 19.24], [7.324, 0.557, 16.103], [5.797, 4.194, 10.978], [10.184, 5.088, 19.23], [5.224, 5.656, 21.974], [1.427, 1.062, 14.033], [6.234, 10.464, 13.94], [6.841, 3.425, 12.188], [8.055, 3.824, 14.796], [3.171, 3.84, 14.172], [8.171, 6.688, 14.246], [10.618, 4.956, 17.303], [1.279, 6.143, 17.151], [4.032, 1.356, 15.111], [0.74, 3.591, 16.376], [3.366, 3.092, 17.008], [6.683, 5.493, 16.82], [4.093, 2.599, 21.286], [3.573, 0.688, 19.558], [4.006, 7.336, 15.507], [1.002, 10.246, 17.925], [8.18, 9.017, 12.966], [7.443, 1.972, 11.019]]}, "run_times": ["melt and quench of 2 cells with the learned potential PET-MAD, 64 runs (174 atoms): 2,649 to 7,517 s each on 4 vCPUs (AMD EPYC, Intel Xeon).", "r²SCAN relaxation, 128 runs (174 atoms): 119 to 996 s each on 16 vCPUs (AMD EPYC, Intel Xeon).", "HSE06 single point, 4 runs (174 atoms): 611 to 1,104 s each on 16 vCPUs (AMD EPYC, Intel Xeon)."]}